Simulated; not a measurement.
{"formula": "CoTa3S6", "space_group": "P6_322", "property": "Bader charges", "method": {"name": "r²SCAN, with Bader's analysis of the density", "program": "our DFT code", "known_error": "In our tests on over 100 crystals, our DFT code's and VASP's mean charges of an element differed by 0.01 e in the median, and by about 0.3 e at most, in perchlorates, where our DFT code's match a calculation with all the electrons."}, "notes": ["A Bader charge is not an oxidation state: in a salt it's usually smaller, and in an alloy it also counts how the atoms share the space.", "Our own script averages the atoms' charges, and gives any maximum of the density on a bond between two like atoms of a non-metal or metalloid to those atoms.", "Electrons between the atoms, as in an electride, count as an atom's unless the density has a maximum there.", "The values leave out spin–orbit coupling.", "The remaining notes are on the crystal's structure and ground state.", "Without a U, r²SCAN can turn an insulating sulfide or selenide with moments into a metal, as r²SCAN did GaV₄S₈ in our tests, though most such metals had no gap in HSE06 either.", "r²SCAN can give a metal moments that are too large, or that the real one lacks, and can choose the wrong order."], "caution": "The crystal's structure or ground state is in some doubt; see the notes after the results.", "structure": {"cell": {"a": 5.771, "c": 12.031}, "sites": [["Co", "2c", "1/3", "2/3", 0.25], ["Ta", "2a", 0, 0, 0], ["Ta", "4f", "1/3", "2/3", 0.5016], ["S", "12i", 0.0004, 0.3326, 0.1294]], "relaxed_in": "r²SCAN", "starting_structure": "a calculated one from the Materials Project"}, "values": {"mean_charges_e": {"Co": 0.88, "Ta": 1.72, "S": -1.01}, "mean_basin_volumes_Å3": {"Co": 10.4, "Ta": 13.0, "S": 20.7}}, "ground_state": {"method": "r²SCAN", "program": "our DFT code", "energy_above_hull_meV_per_atom": 0, "magnetic_order": "antiferromagnetic", "kind_of_order_is_decided_in_this_method": false}, "notes_on_the_results": {"notes": ["The remaining notes are on the crystal's structure and ground state.", "The magnetic order is undecided, since the lowest states are too close to rank with confidence.", "In its magnetic order, a distortion shifts atoms by up to 0.01 Å, which is averaged out in the structure that is given."]}, "run_times": {"this_property": ["Our DFT code, r²SCAN single point with Bader charges (40 atoms, 200 k-points, spin-polarised): 6.0 min on 16 vCPUs (Intel Xeon)."]}}